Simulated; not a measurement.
{"formula": "Ca3SiO5", "space_group": "R3m", "property": "point defect", "of": {"defect": "P on Si's site", "site": ["Si", "3a", 0, 0, 0.2239]}, "method": {"name": "r²SCAN supercell at one k-point, searched from several starting structures in PBEsol, corrected for its size, and set against HSE06's band edges", "program": "VASP 6.6.1, with our DFT code for the band edges and the permittivity, and pydefect 0.10.1 for the correction", "known_error": "Twenty donors' levels were 0.15 eV from measured ones on average, but the seven deeper than 0.1 eV were 0.4 off and the worst 1.4; formation energies were 0.5 eV off for Schottky and Frenkel pairs, nearly all in halides, and a like calculation of neutral oxygen vacancies was 0.8 eV off."}, "notes": ["The remaining notes are on the crystal's structure and ground state.", "The gap in r²SCAN is typically 20 to 30% too narrow, by our tests."], "caution": "Some of these results are doubtful; see the notes after them.", "values": {"host_band_gap_eV": 4.82, "stable_charges": [1, -1], "further_charges_may_be_stable": true, "transition_levels": [{"charges": "+1/-1", "above_valence_band_eV": 4.71, "below_conduction_band_eV": 0.11}], "formation_energy_with_fermi_level_at_valence_band_top_eV": {"+1": -2.92, "-1": 6.5}, "formation_energy_with_fermi_level_in_mid_gap_eV": -0.51, "growth_for_these_energies": {"favours_the_defect": "most", "chemical_potentials_from_elements_at_0_K_eV": {"P": -0.36, "Si": -2.0}, "in_equilibrium_with": ["the phases into which the crystal would decompose, in its place", "solid CaO from the Materials Project", "solid Ca₅P₈ from the Materials Project", "solid Ca₅SiO₄(PO₄)₂ from the Materials Project"]}}, "structure": {"cell": {"a": 7.118, "c": 25.142}, "sites": [["Ca", "9b", 0.1505, 0.8495, 0], ["Ca", "9b", 0.1663, 0.8337, 0.7769], ["Ca", "9b", 0.1828, 0.8172, 0.5547], ["Si", "3a", 0, 0, 0.2239], ["Si", "3a", 0, 0, 0.4379], ["Si", "3a", 0, 0, 0.6587], ["O", "3a", 0, 0, 0.059], ["O", "3a", 0, 0, 0.1595], ["O", "3a", 0, 0, 0.3721], ["O", "3a", 0, 0, 0.5928], ["O", "3a", 0, 0, 0.8294], ["O", "3a", 0, 0, 0.945], ["O", "9b", 0.1239, 0.8761, 0.6815], ["O", "9b", 0.125, 0.875, 0.4599], ["O", "9b", 0.208, 0.792, 0.9109]], "relaxed_in": "r²SCAN", "starting_structure": "a calculated one from the Materials Project"}, "ground_state": {"method": "r²SCAN", "program": "our DFT code", "energy_above_hull_meV_per_atom": 52, "magnetic_order": "none"}, "notes_on_the_results": {"notes": ["The perfect crystal gains by a distortion that a defect or a carrier set off in another calculation, so it is probably unstable at 0 K, and these numbers are for the undistorted form.", "Charges from +1 to −1 were calculated, in a supercell of 108 atoms whose images lie 11.7 Å apart. There, at one mean-value k-point, away from Γ, VASP relaxed eleven defect structures with PBEsol, and then, with r²SCAN, the best at each charge that the defect held. A relaxation stops, often at its first step in the second functional, once it is predicted to gain under 4 meV more in the first or 8 meV in the second, and that gain is counted. One that runs out of steps may have up to 50 meV left. The size correction (after Kumagai and Oba) uses a static permittivity of 8.9 to 10.8 by axis. Of three sites it is on the one that is lowest at a charge of +1, by 0.13 and 0.20 eV in PBEsol. Its other charges were started only there, and on another site its levels may differ.", "Aligned by the mean electrostatic potential, HSE06's valence-band top lies 0.74 eV below r²SCAN's, and its conduction-band bottom 0.28 eV above r²SCAN's, whose gap is 3.80 eV with the supercell's settings. Unless it is said below, a deep level stays put while those edges move, so its depth changes by that edge's shift.", "The level (+1/−1) is where those two charges cross, but the charge 0 may be stable between them, since the search for a trapped electron found only one that has at most a quarter of its orbital on any one atom, and whose depth this method can't give. The charge of −1 may not be stable at all, since the state at a charge of 0 may lie lower.", "At a charge of +1, it has 4 O at 1.54 Å, where Si had 4 O at 1.63 Å. At a charge of −1, it has 3 O at 1.57 Å, where Si had 4 O at 1.63 Å (of which 1 O is now 2.86 Å away), and lies 1.0 Å off the site.", "These energies put the crystal 52 meV per atom above its competing phases of other formulas, so it is taken as level with them, which narrows the chemical potentials' range or fixes them.", "These further numbers aren't settled. At a charge of 0 the search for a trapped electron found one that is bound by 0.24 eV, but only 18% of it lies on its leading atom. The distortion that traps the electron costs 2.08 eV, so that its light would peak at 2.49 eV.", "O₂ is taken as no richer than at 1000 K and 1 bar, and all else is at 0 K. With the Fermi level less than 2.92 eV above the valence-band top its energy is below zero, so it would form until it had pushed the Fermi level back. No growth is in equilibrium with so unstable a crystal. Its own atoms' chemical potentials are on average 0.05 eV higher than those that are used, and one element's may be several times that, which would shift the formation energies, but not the levels.", "The level (+1/−1) lies so near the conduction-band bottom that the charge −1 may not be stable. Only the nearest neighbours are listed, so longer bonds may be left out. HSE06 often makes so wide a gap too narrow, by a few tenths of an eV or, in the widest, by over 2 eV, so levels may lie further from one edge or both than is given, and one just inside the true gap may be missed. The edges' error also passes into the formation energies of charged states, and of those with a shallow or localised carrier.", "The remaining notes are on the crystal's structure and ground state.", "Another structure of this formula, one from the Materials Project in space group P-1, lies 36 meV per atom below the crystal."]}, "run_times": {"this_property": ["Our DFT code, r²SCAN single point (27 atoms, 25 k-points): 12 s on 4 vCPUs (AMD EPYC).", "Our DFT code, HSE06 single point (27 atoms, 16 k-points): 40 s on 16 vCPUs (AMD EPYC).", "Our DFT code, r²SCAN single point with band energies (27 atoms, 4×4×4 k-mesh, bands at 4 k-points): 22 s on 4 vCPUs (AMD EPYC).", "Our DFT code, r²SCAN DFPT Γ-point phonons, permittivity and Born charges with their ground state (27 atoms, 25 k-points, further k-points of its own for the field's response): 68 s on 16 vCPUs (AMD EPYC).", "pydefect, finite-size charge corrections, 13 runs: 2 to 4 s each on 4 vCPUs, summing to 41 s.", "Its runs, timed or not, include those on the perfect crystal, and any on an element, but not those behind its hull of competing phases."]}}